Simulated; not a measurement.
{"material": "amorphous SiO₂/largely crystalline HfO₂ with an oxide layer of 75% Mg and 25% Ca", "family": "dipole layers between amorphous silica and largely crystalline hafnia", "design": {"dopant": "Mg", "codopant": "Ca", "share": 25}, "added_cations_1e14_per_cm2": {"Ca": 1.81, "Mg": 5.44}, "method": "Learned potentials made this structure. NEP89 quenched the two films, and PET-MAD relaxed them, and then, with every mass set to 25 u, melted the middle of the stack at 5000 K, held it at 3200 K for 4.5 ps, cooled it to 1400 K in 9 ps and then to 100 K, and relaxed it. r²SCAN at 500 eV (PAW, Γ point, dipole correction) then relaxed it for up to 12 steps, towards 0.12 eV/Å. Atoms tagged 0 stayed where the potentials put them, and those tagged 2 moved as one body. The undoped stacks' and crystalline oxides' values were calculated beforehand in the DFT code, with the same PAW files. A threshold shift is the vacuum step of a blank, which is the same stack with a layer of HfO₂, less this stack's.", "check_against_measurements": "This method missed its check: for six elements, differences between mean shifts were 0.32 V off, where 0.25 was allowed and predicting no change gives 0.44. That supports a large change's direction, and not its size. The other quantities are unchecked. No measured shift was compared for Ca.", "limits": "There is no silicon channel, gate metal or fixed charge, and the layer was put at the interface by hand. The potentials have no explicit long-range electrostatics. PET-MAD's energies favour large dipoles more than r²SCAN's do, so it probably exaggerates differences between layers. The slab's free faces can set its gap. The melt's height is fixed by an assumed volume for each oxide, which the added thickness mostly repeats.", "note": "This is one small glass. Its step scatters from glass to glass by 0.6 to 1.2 V, depending on the layer, so only the mean of many is a prediction. A state's shares are as the DFT code divides it among the atoms, and another division would give other shares.", "zero_of_the_shifts": "The blank only adds HfO₂ to HfO₂, which should shift nothing, yet its vacuum step lies 0.26 ± 0.05 V from that of the stack with no layer, for an unknown cause. So the zero of these shifts is unsure by about that much, and those from the blank were mostly more negative than the measured ones.", "threshold_shift_of_all_cells_V": {"mean": -0.391, "standard_error": 0.074, "cells": 128, "mean_from_the_stack_with_no_layer": -0.126}, "r2SCAN": {"vacuum_step_hafnia_less_silica_eV": -1.408, "slab_gap_eV": 3.555, "highest_filled_state_shares": {"Si": 0.04, "O": 0.94, "Hf": 0.0, "Ca": 0.01, "Mg": 0.0}, "lowest_empty_state_shares": {"Si": 0.0, "O": 0.45, "Hf": 0.54, "Ca": 0.0, "Mg": 0.01}, "threshold_shift_V": 0.557, "largest_force_left_eV_per_angstrom": 0.104, "dopants": {"Ca": {"effective_coordination_number": 4.01, "oxygen_bond_angstrom": 2.358, "share_of_its_oxygens_on_Si": 0.91, "share_of_its_oxygens_on_Hf": 0.36}, "Mg": {"effective_coordination_number": 4.0, "oxygen_bond_angstrom": 1.99, "share_of_its_oxygens_on_Si": 0.59, "share_of_its_oxygens_on_Hf": 0.53}}, "Si_O_Si_bridges": 41, "oxygens_on_one_Si": 14, "O_O_bonds": 0}, "structure_from_the_learned_potentials": {"cell_angstrom": [10.5, 10.5, 28.0], "elements": "Si O Si O O O O O O Si O O O O Si Si O Si O Si O O O O Si O Si Si O O Si O O Si Si Si O O O Si O Si O O O Si Si Si Si O O O O O O O O O O O Si Si O O Si O O Si O O O O O O O Hf Hf O O Hf O O O Hf O O Hf O Hf O O Hf O Hf O O Hf Hf O O Hf O O Hf O O O O Hf Hf Hf O O O O O Hf O Hf O O O O O O O O Hf Hf O O O Hf Hf Hf O O O O O O Hf Hf O Ca O Mg Mg Ca Mg O O O O Mg Mg O O Mg O", "tags": "0001010000110101000111100111100111110110010100100001100100011101111000111121211111212121212121111122121121212222111221222221121112212212122212221111111111111111", "positions_angstrom": [[9.522, 5.212, 6.334], [1.116, 10.161, 7.545], [8.882, 2.516, 6.328], [1.769, 10.158, 11.551], [2.77, 6.05, 5.502], [6.678, 10.377, 17.432], [8.828, 3.955, 5.551], [6.67, 3.954, 8.9], [2.35, 8.626, 5.62], [1.227, 9.735, 5.955], [10.23, 8.732, 12.466], [10.0, 2.934, 14.144], [7.623, 1.512, 6.06], [4.687, 8.166, 10.118], [9.323, 7.994, 6.274], [3.441, 4.421, 9.047], [2.025, 3.406, 5.24], [4.542, 7.228, 8.785], [2.175, 1.933, 7.29], [3.036, 0.382, 10.858], [8.673, 1.186, 10.42], [0.914, 1.818, 9.568], [2.897, 1.975, 11.355], [5.944, 7.46, 7.966], [6.15, 8.318, 6.586], [4.377, 10.29, 11.502], [8.758, 5.586, 11.149], [9.865, 7.876, 9.418], [2.945, 0.297, 9.264], [8.635, 5.38, 7.702], [1.447, 2.0, 5.833], [6.73, 9.836, 10.207], [6.125, 2.398, 10.98], [6.682, 8.929, 13.998], [0.952, 3.216, 13.512], [1.602, 2.808, 10.652], [1.71, 0.561, 5.112], [4.27, 3.086, 9.274], [6.115, 8.704, 12.477], [3.375, 7.465, 6.07], [9.518, 6.581, 5.492], [6.15, 1.358, 14.681], [7.717, 8.217, 6.166], [4.26, 5.76, 9.417], [3.365, 7.484, 7.696], [2.111, 4.739, 6.216], [1.074, 8.647, 11.639], [8.258, 4.146, 8.677], [6.875, 0.624, 7.227], [3.033, 4.495, 7.511], [9.944, 7.774, 7.78], [7.868, 4.962, 14.972], [0.635, 3.062, 11.908], [5.924, 9.937, 6.679], [8.842, 2.826, 7.925], [9.331, 9.289, 9.881], [4.935, 7.755, 5.615], [0.576, 4.932, 6.714], [10.242, 9.147, 5.586], [0.83, 7.846, 10.193], [8.196, 10.395, 9.698], [5.829, 2.65, 9.433], [5.98, 1.523, 8.219], [8.822, 6.791, 10.07], [5.538, 9.208, 11.038], [8.902, 4.246, 10.188], [9.94, 5.694, 12.212], [1.67, 0.915, 8.442], [10.326, 1.927, 5.956], [8.086, 10.448, 8.072], [2.135, 4.21, 10.048], [2.209, 7.847, 12.514], [7.014, 10.473, 14.458], [4.715, 1.075, 14.012], [1.327, 4.644, 22.883], [0.712, 9.967, 17.01], [8.332, 6.089, 21.353], [5.333, 8.54, 14.912], [0.793, 6.837, 17.311], [8.808, 3.428, 15.647], [5.801, 2.044, 16.207], [1.255, 0.874, 19.164], [6.575, 2.254, 20.877], [10.05, 1.948, 18.693], [1.32, 2.201, 22.821], [8.357, 5.748, 19.119], [3.075, 3.496, 22.46], [1.477, 5.918, 19.366], [6.577, 3.503, 22.464], [5.752, 3.689, 18.158], [4.83, 9.895, 22.88], [3.185, 0.034, 18.67], [10.074, 7.496, 20.862], [5.115, 7.722, 16.691], [9.403, 9.256, 17.489], [1.752, 8.989, 18.512], [1.412, 5.74, 15.771], [7.769, 9.264, 18.486], [6.58, 10.223, 21.067], [8.332, 9.901, 22.878], [6.558, 1.762, 18.262], [3.08, 4.967, 21.068], [0.195, 6.769, 14.584], [10.26, 5.455, 18.446], [10.076, 10.222, 21.056], [8.267, 0.798, 19.231], [3.074, 2.246, 20.872], [1.605, 4.68, 13.84], [4.83, 0.838, 21.358], [10.08, 8.75, 22.446], [1.327, 0.835, 21.345], [10.068, 2.25, 20.866], [4.219, 8.809, 18.111], [2.755, 3.961, 16.414], [2.698, 0.562, 16.864], [8.328, 2.208, 22.829], [4.83, 6.086, 21.356], [6.814, 7.59, 17.822], [3.081, 8.749, 22.45], [6.59, 7.502, 20.871], [3.083, 7.495, 20.867], [3.082, 10.219, 21.059], [4.824, 4.647, 22.888], [5.637, 5.706, 16.597], [1.038, 9.48, 15.186], [1.329, 7.453, 22.815], [4.882, 0.971, 19.185], [2.689, 7.249, 18.535], [4.716, 3.938, 16.235], [8.339, 7.458, 22.828], [6.579, 4.974, 21.074], [8.015, 8.061, 14.275], [8.328, 0.842, 21.351], [1.329, 6.081, 21.349], [6.389, 5.576, 18.55], [4.822, 2.204, 22.834], [0.358, 3.653, 18.704], [4.835, 7.454, 22.826], [8.329, 4.652, 22.885], [10.078, 4.968, 21.064], [4.65, 6.251, 19.146], [6.585, 8.751, 22.456], [10.075, 3.498, 22.456], [1.33, 9.895, 22.87], [3.045, 9.666, 13.933], [8.318, 2.748, 17.519], [8.793, 6.261, 13.817], [3.826, 2.555, 13.197], [8.225, 2.538, 11.863], [1.101, 6.292, 12.837], [10.284, 4.643, 16.419], [2.045, 2.165, 14.092], [3.22, 6.836, 16.534], [4.776, 3.994, 14.248], [6.545, 4.418, 13.591], [1.87, 2.182, 16.107], [0.121, 1.428, 16.778], [7.212, 2.51, 14.128], [9.999, 8.639, 14.324], [7.5, 5.347, 12.168]]}, "structure_after_r2SCAN": {"cell_angstrom": [10.5, 10.5, 28.0], "elements": "Si O Si O O O O O O Si O O O O Si Si O Si O Si O O O O Si O Si Si O O Si O O Si Si Si O O O Si O Si O O O Si Si Si Si O O O O O O O O O O O Si Si O O Si O O Si O O O O O O O Hf Hf O O Hf O O O Hf O O Hf O Hf O O Hf O Hf O O Hf Hf O O Hf O O Hf O O O O Hf Hf Hf O O O O O Hf O Hf O O O O O O O O Hf Hf O O O Hf Hf Hf O O O O O O Hf Hf O Ca O Mg Mg Ca Mg O O O O Mg Mg O O Mg O", "tags": "0001010000110101000111100111100111110110010100100001100100011101111000111121211111212121212121111122121121212222111221222221121112212212122212221111111111111111", "positions_angstrom": [[9.522, 5.212, 6.334], [1.116, 10.161, 7.545], [8.882, 2.516, 6.328], [2.001, 9.986, 11.568], [2.77, 6.05, 5.502], [6.239, 10.14, 17.339], [8.828, 3.955, 5.551], [6.67, 3.954, 8.9], [2.35, 8.626, 5.62], [1.227, 9.735, 5.955], [10.27, 8.818, 12.383], [9.729, 2.803, 13.982], [7.623, 1.512, 6.06], [4.653, 8.191, 10.088], [9.323, 7.994, 6.274], [3.44, 4.41, 9.048], [2.025, 3.406, 5.24], [4.542, 7.228, 8.785], [2.175, 1.933, 7.29], [3.138, 0.356, 10.815], [8.64, 1.172, 10.412], [0.871, 1.785, 9.546], [2.834, 1.92, 11.347], [5.944, 7.46, 7.966], [6.15, 8.318, 6.586], [4.605, 10.459, 11.266], [8.637, 5.611, 11.113], [9.898, 7.873, 9.414], [2.947, 0.3, 9.233], [8.635, 5.38, 7.702], [1.447, 2.0, 5.833], [6.914, 9.607, 10.228], [6.153, 2.464, 10.996], [6.48, 8.744, 13.98], [0.728, 3.059, 13.452], [1.566, 2.767, 10.621], [1.71, 0.561, 5.112], [4.274, 3.079, 9.285], [5.947, 8.607, 12.45], [3.375, 7.465, 6.07], [9.518, 6.581, 5.492], [5.889, 1.153, 14.603], [7.717, 8.217, 6.166], [4.248, 5.759, 9.425], [3.365, 7.484, 7.696], [2.111, 4.739, 6.216], [1.128, 8.554, 11.619], [8.258, 4.146, 8.677], [6.875, 0.624, 7.227], [3.033, 4.495, 7.511], [9.944, 7.774, 7.78], [7.591, 4.725, 14.847], [0.538, 2.99, 11.831], [5.924, 9.937, 6.679], [8.842, 2.826, 7.925], [9.526, 9.362, 9.805], [4.935, 7.755, 5.615], [0.576, 4.932, 6.714], [10.242, 9.147, 5.586], [0.863, 7.739, 10.186], [8.273, 10.351, 9.684], [5.839, 2.654, 9.441], [5.98, 1.523, 8.219], [8.784, 6.863, 10.083], [5.586, 9.184, 10.98], [8.892, 4.279, 10.169], [9.782, 5.643, 12.213], [1.67, 0.915, 8.442], [10.326, 1.927, 5.956], [8.086, 10.448, 8.072], [2.124, 4.169, 10.041], [2.126, 7.681, 12.575], [6.772, 10.279, 14.48], [4.455, 0.859, 13.926], [0.89, 4.406, 22.769], [0.287, 9.8, 16.962], [7.895, 5.851, 21.239], [5.158, 8.281, 14.874], [0.417, 6.626, 17.226], [8.496, 3.172, 15.53], [5.477, 1.839, 16.104], [0.806, 0.631, 19.024], [6.138, 2.016, 20.763], [9.621, 1.755, 18.581], [0.883, 1.963, 22.706], [7.965, 5.5, 19.011], [2.638, 3.259, 22.346], [1.069, 5.689, 19.258], [6.14, 3.266, 22.35], [5.366, 3.469, 18.067], [4.393, 9.657, 22.766], [2.787, -0.19, 18.561], [9.636, 7.258, 20.748], [4.763, 7.509, 16.63], [8.978, 9.088, 17.4], [1.35, 8.774, 18.4], [1.114, 5.552, 15.707], [7.354, 9.067, 18.402], [6.143, 9.985, 20.952], [7.896, 9.663, 22.764], [6.149, 1.542, 18.155], [2.643, 4.73, 20.954], [-0.015, 6.628, 14.505], [9.87, 5.23, 18.319], [9.639, 9.985, 20.942], [7.832, 0.583, 19.123], [2.638, 2.008, 20.758], [1.395, 4.502, 13.808], [4.393, 0.6, 21.244], [9.643, 8.512, 22.332], [0.89, 0.597, 21.231], [9.631, 2.012, 20.752], [3.815, 8.603, 18.024], [2.467, 3.757, 16.33], [2.329, 0.382, 16.77], [7.891, 1.97, 22.715], [4.393, 5.848, 21.242], [6.425, 7.376, 17.786], [2.644, 8.511, 22.336], [6.153, 7.264, 20.757], [2.646, 7.257, 20.753], [2.645, 9.981, 20.945], [4.387, 4.409, 22.774], [5.31, 5.504, 16.518], [0.718, 9.319, 15.175], [0.892, 7.215, 22.701], [4.473, 0.764, 19.08], [2.288, 7.032, 18.441], [4.419, 3.741, 16.138], [7.902, 7.22, 22.714], [6.142, 4.736, 20.96], [7.845, 7.905, 14.19], [7.89, 0.604, 21.237], [0.892, 5.843, 21.235], [5.996, 5.356, 18.48], [4.386, 1.966, 22.719], [-0.033, 3.428, 18.609], [4.398, 7.216, 22.712], [7.892, 4.414, 22.77], [9.641, 4.73, 20.95], [4.231, 6.028, 19.04], [6.148, 8.513, 22.342], [9.638, 3.26, 22.342], [0.894, 9.657, 22.756], [2.682, 9.626, 14.026], [7.936, 2.553, 17.416], [8.572, 6.065, 13.806], [3.555, 2.399, 13.222], [8.244, 2.522, 11.859], [0.979, 6.148, 12.797], [9.972, 4.413, 16.305], [1.759, 1.961, 14.06], [2.867, 6.63, 16.442], [4.552, 3.81, 14.157], [6.29, 4.234, 13.374], [1.501, 2.027, 16.087], [-0.292, 1.274, 16.649], [6.973, 2.288, 14.066], [9.796, 8.483, 14.162], [7.344, 5.33, 12.078]]}, "run_times": ["melt and quench of 2 cells with the learned potential PET-MAD, 64 runs (160 atoms): 2,763 to 6,867 s each on 4 vCPUs (AMD EPYC).", "r²SCAN relaxation, 128 runs (160 atoms): 96 to 1,149 s each on 16 vCPUs (AMD EPYC, Intel Xeon).", "HSE06 single point, 4 runs (160 atoms): 396 to 776 s each on 16 vCPUs (AMD EPYC, Intel Xeon)."]}